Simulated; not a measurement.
{"formula": "K6YbBr8", "space_group": "Fm-3m", "property": "electric field gradients and quadrupole couplings", "method": {"name": "r²SCAN+rVV10", "program": "dft", "known_error": "In our tests on 74 crystals, 83 quadrupole couplings of various elements lay typically 10% from the measured ones, and within 25% four times in five, though small ones can be far off."}, "notes": ["The gradients are for atoms at rest. Vzz is the tensor's principal value of largest size. A coupling is the size of eQVzz/h, for the isotope's tabulated quadrupole moment Q (Stone, IAEA, INDC(NDS)-0833, 2021). A site's number counts its element's sites in the structure's order.", "Spin–orbit coupling is left out, which can move the gradients at and beside Yb. In our tests it moved some heavy elements' by next to nothing, and Bi's in Bi₂Se₃ by over half.", "The remaining notes are on the crystal's structure and ground state.", "r²SCAN binds trivalent Yb too weakly, by about 0.6 eV for each Yb atom beyond its usual error, and divalent YbCl₂ by 0.4, in our tests against measurement.", "r²SCAN puts ytterbium's filled 4f states too high, so the real gap may be much wider than r²SCAN's.", "The ground state's two gaps alone don't show whether spin–orbit coupling has inverted the bands.", "With spin–orbit coupling a gap in r²SCAN+rVV10 is usually too narrow, unless the bands are inverted, so it needn't be nearer the real one than the gap without."], "structure": {"cell": {"a": 12.995}, "sites": [["K", "24d", 0, 0.25, 0.25], ["Yb", "4a", 0, 0, 0], ["Br", "8c", 0.25, 0.25, 0.25], ["Br", "24e", 0.2238, 0, 0]], "relaxed_in": "r²SCAN+rVV10", "starting_structure": "a guess, made by putting other elements into another crystal's structure, and relaxing or resizing it with learned potentials"}, "values": {"sites": {"K": {"Vzz_1e21_V_per_m2": 0.72, "asymmetry": 0.61, "isotope": "39K", "quadrupole_coupling_size_MHz": 1.05, "highest_NQR_line_MHz": 0.555}, "Yb": {"Vzz_1e21_V_per_m2": 0.0}, "Br1": {"Vzz_1e21_V_per_m2": 0.0}, "Br2": {"Vzz_1e21_V_per_m2": 2.89, "asymmetry": 0.0, "Vzz_axis": "along ⟨100⟩ (towards a neighbouring Yb)", "isotope": "79Br", "quadrupole_coupling_size_MHz": 21.6, "highest_NQR_line_MHz": 10.8}}}, "ground_state": {"method": "r²SCAN+rVV10", "program": "dft", "energy_above_hull_meV_per_atom": 10, "magnetic_order": "none"}, "notes_on_the_results": {"notes": ["By Löwdin's projections, Br2's p orbital along the axis of Vzz holds 1.87 electrons, and the two across it 1.89 each on average. These counts move charge from anions to cations, so they compare only between sites with like neighbours, and to about 0.03 electron. In our tests an imbalance of under 0.2 electron followed the gradient poorly."]}, "run_times": {"this_property": ["r²SCAN+rVV10 single point with electric field gradients (15 atoms, 4×4×4 k-mesh): 33 s on 4 vCPUs (Intel Xeon).", "r²SCAN+rVV10 single point (15 atoms, 4×4×4 k-mesh): 32 s on 4 vCPUs (Intel Xeon).", "Together these used 4.3 vCPU-minutes."]}}